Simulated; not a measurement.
{"formula": "TiMo7", "space_group": "P4/mmm", "property": "relaxed structure and formation energy", "method": {"name": "r²SCAN", "program": "dft", "known_error": "On alloys and other crystals with few anions or none in our tests, it missed measured formation enthalpies by 0.05 eV per atom and volumes by 1.5% on average. Its competing phases and elements may have used one too. Put on one zero, their energies agreed within 0.13 meV per atom in nine of ten, but about one magnetic run in fifty ended in another state."}, "notes": ["A learned potential took the relaxation's first steps, and DFT finished it. No distortion of lower symmetry was looked for, except any that an order of spins or orbitals brings, so the crystal may be unstable against one.", "The hull is built from a list of measured and predicted phases of these elements, in the same method. Most of those were relaxed by a learned potential and then loosely by DFT, which in a few left the potential's cell as it was.", "In our tests the cohesive energies of 22 transition metals missed by 0.4 eV per atom on average, and a compound carries its elements' errors in proportion.", "The states at the Fermi level are averaged over about 0.1 eV.", "A label such as Mo1 counts that element's sites, in the structure's order.", "The formation energy is relative to ω-Ti (lower in r²SCAN than its usual form) and bcc Mo.", "Our list of phases has no other structure of this formula, so none was compared."], "structure": {"cell": {"a": 4.449, "c": 6.305}, "sites": [["Ti", "1a", 0, 0, 0], ["Mo", "1b", 0, 0, 0.5], ["Mo", "1c", 0.5, 0.5, 0], ["Mo", "1d", 0.5, 0.5, 0.5], ["Mo", "4i", 0, 0.5, 0.2515]], "relaxed_in": "r²SCAN", "before_relaxation": {"source": "a calculated one from the Open Quantum Materials Database", "space_group": "P4/mmm", "cell": {"a": 4.466, "c": 6.316}, "sites": [["Ti", "1a", 0, 0, 0], ["Mo", "1b", 0, 0, 0.5], ["Mo", "1c", 0.5, 0.5, 0], ["Mo", "1d", 0.5, 0.5, 0.5], ["Mo", "4i", 0, 0.5, 0.2502]]}}, "values": {"formation_energy_eV_per_atom": -0.087, "energy_above_hull_meV_per_atom": 5, "cohesive_energy_eV_per_atom": 5.6, "band_gap_eV": 0.0, "states_at_fermi_level_per_eV_per_atom": 0.49, "unenhanced_sommerfeld_coefficient_mJ_per_K2_per_mol_of_atoms": 1.16, "density_g_per_cm3": 9.57, "volume_Å3_per_atom": 15.6, "magnetic_order": "none", "dimensions_of_bonding": 3, "is_polar": false, "nearest_neighbours_Å": {"Mo–Mo": 2.72, "Ti–Mo": 2.73}, "neighbours": {"Ti": "14 Mo (8 at 2.73 and 6 at 3.15 Å)", "Mo1": "12 Mo (8 at 2.72 and 4 at 3.15 Å) and 2 Ti at 3.15 Å", "Mo2": "10 Mo (8 at 2.73 and 2 at 3.15 Å) and 4 Ti at 3.15 Å", "Mo3": "14 Mo (8 at 2.72 and 6 at 3.15 Å)", "Mo4": "12 Mo (6 at 2.72 to 2.73 and 6 at 3.13 to 3.17 Å) and 2 Ti at 2.73 Å"}, "lowest_mixture_of_other_formulas": [{"formula": "Ti2Mo13", "space_group": "P-1", "share_of_atoms": 0.625, "formation_energy_eV_per_atom": -0.098, "structure_is_by_analogy": true}, {"formula": "TiMo8", "space_group": "I4/mmm", "share_of_atoms": 0.375, "formation_energy_eV_per_atom": -0.084, "structure_is_from": "OQMD"}], "energy_above_that_mixture_meV_per_atom": 5}, "notes_on_the_results": {"notes": ["The relaxed crystal is itself among the listed phases, one from OQMD.", "No lower state came from starting with parallel or opposed spins."]}, "run_times": {"relaxation_and_ground_state": ["The learned potential PET-MAD, first guess at the structure, which DFT may not use (8 atoms): 18 s on 4 vCPUs (AMD EPYC).", "r²SCAN single point, 11 runs: from 5 s (8 atoms, 72 k-points, spin-polarised) to 25 s (16 atoms, 128 k-points, spin-polarised, light settings) on 4 vCPUs, summing to 2.5 min.", "r²SCAN relaxation, 2 runs (8 atoms, 5 steps): 13 s (294 k-points) and 35 s (720 k-points) on 4 vCPUs (Intel Xeon).", "r²SCAN single point with band energies (8 atoms, 392 k-points, bands at 186 k-points): 22 s on 4 vCPUs (Intel Xeon Platinum 8259CL).", "Together these used 16 vCPU-minutes."]}}